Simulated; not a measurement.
{"formula": "LuSeCl", "space_group": "Pmmn", "property": "spin–orbit splittings at the band edges", "method": {"name": "r²SCAN with spin–orbit coupling", "program": "dft", "known_error": "In our tests on 11 semiconductors with no atom heavier than tellurium, r²SCAN's split-off energies were typically 5% under the measured ones (in Carrier and Wei, arXiv:cond-mat/0403409), while its gaps are usually too narrow, and its spin splittings have had only one test against measurement (Sakano et al., arXiv:1205.3005)."}, "notes": ["The bands, and so the gap, were made self-consistent with spin–orbit coupling, with no atom moved.", "The crystal has an inversion, which with time reversal keeps every level twofold, so no band's spins are split.", "Coordinates of k are in the reciprocal axes of the conventional cell.", "The remaining notes are on the crystal's structure and ground state.", "The gap in r²SCAN+rVV10 is typically 20 to 30% too narrow, by our tests."], "values": {"r²SCAN_gap_without_the_coupling_eV": 2.56, "r²SCAN_gap_with_the_coupling_eV": 2.5, "valence_top_at": "zone-boundary point k = (0, 0, 0.5)", "conduction_bottom_at": "near k = (0.5, 0.06, 0)", "valence_spin_splitting_meV": 0, "valence_spin_splitting_coefficient_α_eV_Å": 0, "conduction_spin_splitting_meV": 0, "conduction_spin_splitting_coefficient_α_eV_Å": 0}, "structure": {"origin_choice": 2, "cell": {"a": 3.914, "b": 5.509, "c": 7.504}, "sites": [["Lu", "2a", 0.25, 0.25, 0.1505], ["Se", "2b", 0.25, 0.75, 0.1169], ["Cl", "2b", 0.25, 0.75, 0.6215]], "relaxed_in": "r²SCAN+rVV10", "starting_structure": "a calculated one, made by putting other elements into a structure from the Materials Project or the Crystallography Open Database and relaxing it with the learned potential PET-OMat"}, "ground_state": {"method": "r²SCAN+rVV10", "program": "dft", "energy_above_hull_meV_per_atom": 7, "magnetic_order": "none"}, "notes_on_the_results": {"notes": ["Without the coupling, neither edge is a threefold level that lies clear of the other bands, so no split-off energy is given."]}, "run_times": {"this_property": ["r²SCAN single point, 2 runs (6 atoms): 7 s (48 k-points) and 16 s (240 k-points) on 4 vCPUs (Intel Xeon).", "r²SCAN single point with band energies, 3 runs (6 atoms, 48 k-points): from 5 s (bands at 7 k-points) to 18 s (bands at 87 k-points) on 4 vCPUs, summing to 32 s.", "r²SCAN+SOC single point with band energies (6 atoms, 48 k-points, with a search for the band edges over many further k-points): 6 s on 16 vCPUs (AMD EPYC).", "Together these used 5.3 vCPU-minutes."]}}